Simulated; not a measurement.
{"formula": "Li2ZrS3", "space_group": "C2/m", "property": "electric field gradients and quadrupole couplings", "method": {"name": "r²SCAN", "program": "dft", "known_error": "In our tests on 74 crystals, 83 quadrupole couplings of various elements lay typically 10% from the measured ones, and within 25% four times in five, though small ones can be far off."}, "notes": ["The gradients are for atoms at rest. Vzz is the tensor's principal value of largest size. A coupling is the size of eQVzz/h, for the isotope's tabulated quadrupole moment Q (Stone, IAEA, INDC(NDS)-0833, 2021). A site's number counts its element's sites in the structure's order.", "The remaining notes are on the crystal's structure and ground state.", "The gap in r²SCAN is typically 20 to 30% too narrow, by our tests."], "structure": {"cell": {"a": 6.421, "b": 11.113, "c": 6.435, "beta": 109.55}, "sites": [["Li", "2a", 0, 0, 0], ["Li", "2d", 0, 0.5, 0.5], ["Li", "4g", 0, 0.3335, 0], ["Zr", "4h", 0, 0.167, 0.5], ["S", "4i", 0.2352, 0, 0.7443], ["S", "8j", 0.2466, 0.1726, 0.2588]], "relaxed_in": "r²SCAN", "starting_structure": "a calculated one, made by putting other elements into a structure from the Materials Project or the Crystallography Open Database and relaxing it with the learned potential PET-OMat"}, "values": {"sites": {"Li1": {"Vzz_1e21_V_per_m2": -0.066, "asymmetry": 0.1, "Vzz_axis": "towards a neighbouring S", "isotope": "7Li", "quadrupole_coupling_size_MHz": 0.064, "highest_NQR_line_MHz": 0.032}, "Li2": {"Vzz_1e21_V_per_m2": 0.006, "asymmetry": 0.64, "Vzz_axis": "at 78° to its shortest bond (to S)", "isotope": "7Li", "quadrupole_coupling_size_MHz": 0.0063, "highest_NQR_line_MHz": 0.0033}, "Li3": {"Vzz_1e21_V_per_m2": 0.035, "asymmetry": 0.15, "Vzz_axis": "towards a neighbouring S", "isotope": "7Li", "quadrupole_coupling_size_MHz": 0.034, "highest_NQR_line_MHz": 0.017}, "Zr": {"Vzz_1e21_V_per_m2": -0.65, "asymmetry": 0.13, "isotope": "91Zr", "quadrupole_coupling_size_MHz": 2.78, "highest_NQR_line_MHz": 0.832}, "S1": {"Vzz_1e21_V_per_m2": -1.05, "asymmetry": 0.71, "isotope": "33S", "quadrupole_coupling_size_MHz": 1.75, "highest_NQR_line_MHz": 0.949}, "S2": {"Vzz_1e21_V_per_m2": -0.88, "asymmetry": 0.63, "isotope": "33S", "quadrupole_coupling_size_MHz": 1.47, "highest_NQR_line_MHz": 0.785}}}, "ground_state": {"method": "r²SCAN", "program": "dft", "energy_above_hull_meV_per_atom": 0, "magnetic_order": "none"}, "run_times": {"this_property": ["r²SCAN single point with electric field gradients (12 atoms, 192 k-points): 11 s on 4 vCPUs (Intel Xeon)."]}}